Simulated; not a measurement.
{"formula": "Cu4AgAu3", "space_group": "I4/mmm", "property": "optical response and colour of a metal", "method": {"name": "r²SCAN", "program": "dft", "known_error": "In our tests on 21 metals, its reflectance near 633 nm missed the measured one by 4 percentage points in the median, but by 19 to 28 in copper, TiN and AuAl₂, and in an earlier test by 38 in VN."}, "notes": ["The spectrum is that of independent particles, without local fields or spin–orbit coupling. The free electrons' damping isn't calculated, but taken as 0.1 eV. The transitions between bands are smeared by 0.1 eV, and their lifetimes, which would smooth peaks and dips, are left out.", "A reflectance is a flat surface's at normal incidence, and the colour is that of its mirror reflection in daylight. They and ε are means over polarisations. The film is free-standing and has that mean ε, and the sunlight is AM1.5G. The sphere is far smaller than the wavelength, and a value for a range is a mean over photon energy.", "r²SCAN puts the filled d bands of Cu and Au too high, so any transitions from them begin too low, in a true metal by some tenths of an eV.", "The lowest plasmon is taken as the first energy at which ε₁ rises through zero with an ε₂ under 2, or under 5 if that zero is sharp."], "values": {"unscreened_plasma_energy_of_free_electrons_eV": 8.34, "least_unscreened_plasma_energy_over_polarisations_eV": 8.18, "polarisation_of_plasmon_and_onset": "none, as they are those of the mean ε", "lowest_plasmon_eV": null, "interband_onset_eV": null, "reflectance_percent": {"450 nm": 53, "550 nm": 64, "633 nm": 74, "650 nm": 78}, "permittivity_at_633_nm": {"ε1": -10, "ε2": 6.5}, "interband_ε2": {"0.5 eV": 40, "0.75 eV": 12, "1 eV": 4.6, "1.25 eV": 2.5, "1.5 eV": 1.6, "2 eV": 6.0, "3 eV": 6.4, "5 eV": 4.7}, "plasmonic_quality_−ε1/ε2_at_633_nm": 1.6, "colour_CIELAB": {"L*": 85, "a*": 2, "b*": 11, "C*": 11}, "sunlight_absorbed_by_an_opaque_piece_percent": 20, "daylight_through_a_10_nm_film_percent": 43, "width_of_hyperbolic_range_eV": 0.0, "absorption_of_a_small_sphere_in_water_um2_per_um3": {"400 to 700 nm": 31, "700 to 1350 nm": 1.1}, "mean_interband_ε2_from_800_to_2500_nm": 9.0}, "structure": {"cell": {"a": 4.045, "c": 14.166}, "sites": [["Cu", "8g", 0, 0.5, 0.1251], ["Ag", "2a", 0, 0, 0], ["Au", "2b", 0, 0, 0.5], ["Au", "4e", 0, 0, 0.2497]], "relaxed_in": "r²SCAN", "starting_structure": "a calculated one from the Alexandria database"}, "ground_state": {"method": "r²SCAN", "program": "dft", "energy_above_hull_meV_per_atom": 32, "magnetic_order": "none"}, "notes_on_the_results": {"notes": ["The free electrons' plasma energy is 8.34 eV (8.4 across c and 8.2 along c). The mean ε₁ first rises through zero at 6.42 eV, but with an ε₂ of 3.7 that is too damped to count as a plasmon. With such a loss a zero counts only if its width is under a fifth of its energy, and this one's width is more than that energy. The mean ε has no plasmon up to 24 eV.", "Up to 8 eV, the mean ε₂ of the transitions between bands has a local peak of 7.2 at 3.6 eV. It is already over 1 at 0.3 eV, the lowest energy that is looked at, so no onset is given.", "At 633 nm, depending on the polarisation, it reflects 76% across c and 70% along c, a contrast of 6 points.", "The absorption of a small sphere of it in water has no strong, clear peak between 0.5 and 5 eV, but rises to 84 μm² per μm³ by 5 eV. The sphere's plasmon needs ε₁ near −3.5 and a small ε₂.", "From 5.84 eV to 6.70 eV, ε₁ is negative for one polarisation and positive for another. But to count as hyperbolic it has to be larger in size than ε₂ in both, and no such range is 0.05 eV wide. Within that stretch it comes nearest at 6.08 eV, where ε is −0.37 + 3.9i across c and 0.21 + 3.9i along c."]}, "run_times": {"this_property": ["r²SCAN single point with independent-particle optics (8 atoms, 512 k-points, 117 bands, k·p interpolation between the k-points): 81 s on 4 vCPUs (AMD EPYC)."]}}